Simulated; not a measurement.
{"formula": "C4H16B10", "space_group": "C2/c", "property": "band gap", "method": {"name": "HSE06, without phonons or spin–orbit coupling, but for the values that name the coupling", "program": "dft", "known_error": "In our tests on crystals of molecules or rare-gas atoms, HSE06's gap was 2 to 4.6 eV narrower than our G₀W₀'s and 3.8 narrower than one measured band gap, though 0.3 above one edge of absorption."}, "notes": ["Coordinates of k are in the reciprocal axes of the conventional cell."], "structure": {"cell": {"a": 14.473, "b": 6.728, "c": 11.276, "beta": 113.63}, "sites": [["C", "8f", 0.0006, 0.0265, 0.3215], ["C", "8f", 0.2, 0.0691, 0.85], ["H", "8f", 0.0009, 0.1182, 0.8635], ["H", "8f", 0.0012, 0.4225, 0.8877], ["H", "8f", 0.1097, 0.193, 0.0886], ["H", "8f", 0.1134, 0.1934, 0.5236], ["H", "8f", 0.1867, 0.4381, 0.3443], ["H", "8f", 0.2025, 0.1531, 0.7685], ["H", "8f", 0.1931, 0.176, 0.9188], ["H", "8f", 0.2272, 0.4949, 0.6028], ["B", "8f", 0.0007, 0.4306, 0.3289], ["B", "8f", 0.0659, 0.2177, 0.1565], ["B", "8f", 0.0681, 0.2176, 0.4108], ["B", "8f", 0.1093, 0.3494, 0.305], ["B", "8f", 0.1116, 0.0854, 0.3059]], "relaxed_in": "r²SCAN+rVV10", "starting_structure": "a measured one from the Crystallography Open Database"}, "values": {"band_gap_eV": 7.1, "gap_type": "direct", "valence_top_at": "zone-boundary point k = (1, 0, 0)", "conduction_bottom_at": "zone-boundary point k = (1, 0, 0)", "least_direct_gap_eV": 7.1, "band_gap_with_spin_orbit_eV": 7.1}, "ground_state": {"method": "r²SCAN+rVV10", "program": "dft", "energy_above_hull_meV_per_atom": 2, "band_gap_eV": 6.26, "magnetic_order": "none"}, "notes_on_the_results": {"notes": ["Spin–orbit coupling doesn't change the gap in r²SCAN on this structure, and so is taken not to change HSE06's.", "The remaining notes are on the crystal's structure and ground state.", "Its volume ends 6% smaller than in the measured structure from which it began. The calculation leaves out thermal and zero-point expansion."]}, "run_times": {"this_property": ["HSE06 single point with band energies (60 atoms, 12 k-points, bands at 5 k-points): 30 s on 16 vCPUs (Intel Xeon).", "r²SCAN single point, 2 runs (60 atoms): 6 s (24 k-points) and 17 s (100 k-points) on 16 vCPUs (AMD EPYC).", "r²SCAN single point with band energies, 3 runs (60 atoms, 24 k-points): from 9 s (bands at 15 k-points) to 11 s (bands at 61 k-points) on 16 vCPUs (AMD EPYC), summing to 30 s.", "r²SCAN+SOC single point with band energies (60 atoms, 24 k-points, with a search for the band edges over many further k-points): 24 s on 16 vCPUs (AMD EPYC).", "Together these used 29 vCPU-minutes.", "Of these, the runs added for a study of the band edges with spin–orbit coupling (methods run: r²SCAN, r²SCAN+SOC) used 21 vCPU-minutes.", "A calculation may also rest on runs that weren't added for it."]}}